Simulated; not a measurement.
{"series": "Core levels after adsorption of C6H6 on the close-packed faces of bare metals", "what_changes": "the metal", "about": "These values are gathered from the members' own records, and the series may have further members that aren't given here. A pair of members is compared in the methods that have both. The methods disagree on it if two put it in opposite orders, each by more than any stated margin, and it's otherwise too close to tell if one is within that margin. Signs are counted likewise. A percentage is null where the mean size is within the margin. Agreement between methods doesn't show that they're right.", "quantities": [{"quantity": "C 1s binding energy from the Fermi level, in eV", "methods_and_checks": ["Plane-wave PAW DFT in VASP 6.6.1, as the difference of total energies with and without a core hole, corrected on a surface for the hole's periodic images. Each functional takes the same structure, which r²SCAN+rVV10 in our DFT code relaxed, mostly from a learned potential's proposal. Each element's binding energies are tied to one measured line, so the functionals' agreement on their size shows little, and it's their changes between members that test them. The runs have a frozen core, and on our test molecules r²SCAN's 2p shifts of Al, Si, P and S were on average 6 to 7% larger than all-electron PySCF's, by up to 0.6 eV, and some metals' were off by as large a share or more. A small shift whose initial- and final-state parts nearly cancel can be off by a larger one. A member with unlike atoms of an element gives the sort that its note names. Unless the quantity names an element, that atom can be of another element from one member to the next, as the one that binds comes first. Outside metals each face has its own zero, its vacuum level, so a change of binding energy between faces includes that of their potentials, and spectra wouldn't show it as it stands. Members can differ in their site and coverage, and their own records have the known errors."], "members": [{"member": "bare Co(0001)", "note": "1s of C in C6H6, bonded to H and 2 C, and to Co of the surface; its sort is unchecked against measurements", "r²SCAN": 284.24, "RPBE": 284.25, "PBEsol": 284.32}, {"member": "bare Cu(111)", "note": "1s of C in C6H6 (which has no bond to the surface), bonded to H and 2 C; its own record has a doubt; its sort is unchecked against measurements", "r²SCAN": 284.46, "RPBE": 284.4, "PBEsol": 284.43}, {"member": "bare Mo(110)", "note": "1s of C in C6H6, bonded to H and 2 C, and to Mo of the surface; the mean of 3 at 283.96 and 3 at 284.54 in r²SCAN; its sort is unchecked against measurements", "r²SCAN": 284.25, "RPBE": 284.25, "PBEsol": 284.34}, {"member": "bare Ru(0001)", "note": "1s of C in C6H6, bonded to H and 2 C, and to Ru of the surface; its sort is unchecked against measurements", "r²SCAN": 284.24, "RPBE": 284.23, "PBEsol": 284.31}, {"member": "bare Rh(111)", "note": "1s of C in C6H6, bonded to H and 2 C, and to Rh of the surface; its sort is unchecked against measurements", "r²SCAN": 284.3, "RPBE": 284.3, "PBEsol": 284.36}, {"member": "bare W(110)", "note": "1s of C in C6H6, bonded to H and 2 C, and to W of the surface; the mean of 3 at 283.83 and 3 at 284.52 in r²SCAN; its sort is unchecked against measurements", "r²SCAN": 284.18, "RPBE": 284.2, "PBEsol": 284.3}, {"member": "bare Ir(111)", "note": "1s of C in C6H6, bonded to H and 2 C, and to Ir of the surface; its sort is unchecked against measurements", "r²SCAN": 284.25, "RPBE": 284.27, "PBEsol": 284.36}], "agreement": {"margin": 0.1, "all methods": {"on_each_member's_sign": {"agree": 7, "disagree": 0}, "on_each_pair's_order": {"agree": 3, "disagree": 0, "too_close_to_tell": 18}}, "RPBE against r²SCAN": {"on_each_member's_sign": {"agree": 7, "disagree": 0}, "on_each_pair's_order": {"agree": 5, "disagree": 0, "too_close_to_tell": 16}, "mean_difference": -0.00286, "mean_absolute_difference_as_percent_of_the_mean_size": 0.0, "mean_absolute_difference_in_changes_between_members_as_percent_of_their_mean_size": null}, "PBEsol against r²SCAN": {"on_each_member's_sign": {"agree": 7, "disagree": 0}, "on_each_pair's_order": {"agree": 3, "disagree": 0, "too_close_to_tell": 18}, "mean_difference": 0.0714, "mean_absolute_difference_as_percent_of_the_mean_size": 0.0, "mean_absolute_difference_in_changes_between_members_as_percent_of_their_mean_size": null}}}, {"quantity": "shift from free C6H6's C bonded to H and 2 C, in eV", "methods_and_checks": ["Plane-wave PAW DFT in VASP 6.6.1, as the difference of total energies with and without a core hole, corrected on a surface for the hole's periodic images. Each functional takes the same structure, which r²SCAN+rVV10 in our DFT code relaxed, mostly from a learned potential's proposal. Each element's binding energies are tied to one measured line, so the functionals' agreement on their size shows little, and it's their changes between members that test them. The runs have a frozen core, and on our test molecules r²SCAN's 2p shifts of Al, Si, P and S were on average 6 to 7% larger than all-electron PySCF's, by up to 0.6 eV, and some metals' were off by as large a share or more. A small shift whose initial- and final-state parts nearly cancel can be off by a larger one. A member with unlike atoms of an element gives the sort that its note names. Unless the quantity names an element, that atom can be of another element from one member to the next, as the one that binds comes first. Outside metals each face has its own zero, its vacuum level, so a change of binding energy between faces includes that of their potentials, and spectra wouldn't show it as it stands. Members can differ in their site and coverage, and their own records have the known errors."], "members": [{"member": "bare Co(0001)", "note": "1s of C in C6H6, bonded to H and 2 C, and to Co of the surface; counted from free C6H6's C bonded to H and 2 C; its sort is unchecked against measurements", "r²SCAN": -1.07, "RPBE": -1.19, "PBEsol": -0.98}, {"member": "bare Cu(111)", "note": "1s of C in C6H6 (which has no bond to the surface), bonded to H and 2 C; counted from free C6H6's C bonded to H and 2 C; its own record has a doubt; its sort is unchecked against measurements", "r²SCAN": -1.0, "RPBE": -1.22, "PBEsol": -1.05}, {"member": "bare Mo(110)", "note": "1s of C in C6H6, bonded to H and 2 C, and to Mo of the surface; the mean of 3 at -1.73 and 3 at -1.14 in r²SCAN; counted from free C6H6's C bonded to H and 2 C; its sort is unchecked against measurements", "r²SCAN": -1.43, "RPBE": -1.54, "PBEsol": -1.32}, {"member": "bare Ru(0001)", "note": "1s of C in C6H6, bonded to H and 2 C, and to Ru of the surface; counted from free C6H6's C bonded to H and 2 C; its sort is unchecked against measurements", "r²SCAN": -1.03, "RPBE": -1.13, "PBEsol": -0.92}, {"member": "bare Rh(111)", "note": "1s of C in C6H6, bonded to H and 2 C, and to Rh of the surface; counted from free C6H6's C bonded to H and 2 C; its sort is unchecked against measurements", "r²SCAN": -0.88, "RPBE": -0.96, "PBEsol": -0.76}, {"member": "bare W(110)", "note": "1s of C in C6H6, bonded to H and 2 C, and to W of the surface; the mean of 3 at -1.57 and 3 at -0.88 in r²SCAN; counted from free C6H6's C bonded to H and 2 C; its sort is unchecked against measurements", "r²SCAN": -1.22, "RPBE": -1.35, "PBEsol": -1.19}, {"member": "bare Ir(111)", "note": "1s of C in C6H6, bonded to H and 2 C, and to Ir of the surface; counted from free C6H6's C bonded to H and 2 C; its sort is unchecked against measurements", "r²SCAN": -0.51, "RPBE": -0.6, "PBEsol": -0.41}], "agreement": {"margin": 0.1, "all methods": {"on_each_member's_sign": {"agree": 7, "disagree": 0}, "on_each_pair's_order": {"agree": 18, "disagree": 0, "too_close_to_tell": 3}}, "RPBE against r²SCAN": {"on_each_member's_sign": {"agree": 7, "disagree": 0}, "on_each_pair's_order": {"agree": 18, "disagree": 0, "too_close_to_tell": 3}, "mean_difference": -0.121, "mean_absolute_difference_as_percent_of_the_mean_size": 11.9, "mean_absolute_difference_in_changes_between_members_as_percent_of_their_mean_size": 14.8}, "PBEsol against r²SCAN": {"on_each_member's_sign": {"agree": 7, "disagree": 0}, "on_each_pair's_order": {"agree": 18, "disagree": 0, "too_close_to_tell": 3}, "mean_difference": 0.0729, "mean_absolute_difference_as_percent_of_the_mean_size": 8.5, "mean_absolute_difference_in_changes_between_members_as_percent_of_their_mean_size": 19.7}}}, {"quantity": "shift from the substrate's own line, of a surface atom that the species has changed, in eV", "methods_and_checks": ["Plane-wave PAW DFT in VASP 6.6.1, as the difference of total energies with and without a core hole, corrected on a surface for the hole's periodic images. Each functional takes the same structure, which r²SCAN+rVV10 in our DFT code relaxed, mostly from a learned potential's proposal. Each element's binding energies are tied to one measured line, so the functionals' agreement on their size shows little, and it's their changes between members that test them. The runs have a frozen core, and on our test molecules r²SCAN's 2p shifts of Al, Si, P and S were on average 6 to 7% larger than all-electron PySCF's, by up to 0.6 eV, and some metals' were off by as large a share or more. A small shift whose initial- and final-state parts nearly cancel can be off by a larger one. A member with unlike atoms of an element gives the sort that its note names. Unless the quantity names an element, that atom can be of another element from one member to the next, as the one that binds comes first. Outside metals each face has its own zero, its vacuum level, so a change of binding energy between faces includes that of their potentials, and spectra wouldn't show it as it stands. Members can differ in their site and coverage, and their own records have the known errors."], "members": [{"member": "bare Co(0001)", "note": "2p3/2 of surface Co bonded to 9 Co, and to C of the species; its own record has a doubt; its sort is unchecked against measurements", "r²SCAN": -0.03, "RPBE": -0.11, "PBEsol": -0.12}, {"member": "bare Mo(110)", "note": "3d5/2 of surface Mo bonded to 10 Mo, and to C of the species; its sort is unchecked against measurements", "r²SCAN": -0.21, "RPBE": -0.22, "PBEsol": -0.22}, {"member": "bare Ru(0001)", "note": "3d5/2 of surface Ru bonded to 9 Ru, and to C of the species; its sort is unchecked against measurements", "r²SCAN": -0.27, "RPBE": -0.24, "PBEsol": -0.23}, {"member": "bare Rh(111)", "note": "3d5/2 of surface Rh bonded to 9 Rh, and to 2 C of the species; its sort is unchecked against measurements", "r²SCAN": -0.07, "RPBE": -0.08, "PBEsol": -0.1}, {"member": "bare W(110)", "note": "4f7/2 of surface W bonded to 10 W, and to C of the species; its sort is unchecked against measurements", "r²SCAN": -0.23, "RPBE": -0.22, "PBEsol": -0.21}, {"member": "bare Ir(111)", "note": "4f7/2 of surface Ir bonded to 9 Ir, and to C of the species; its sort is unchecked against measurements", "r²SCAN": -0.4, "RPBE": -0.39, "PBEsol": -0.38}], "agreement": {"margin": 0.1, "all methods": {"on_each_member's_sign": {"agree": 4, "disagree": 0, "too_close_to_tell": 2}, "on_each_pair's_order": {"agree": 9, "disagree": 0, "too_close_to_tell": 6}}, "RPBE against r²SCAN": {"on_each_member's_sign": {"agree": 4, "disagree": 0, "too_close_to_tell": 2}, "on_each_pair's_order": {"agree": 11, "disagree": 0, "too_close_to_tell": 4}, "mean_difference": -0.00833, "mean_absolute_difference_as_percent_of_the_mean_size": 12.4, "mean_absolute_difference_in_changes_between_members_as_percent_of_their_mean_size": 25.5}, "PBEsol against r²SCAN": {"on_each_member's_sign": {"agree": 4, "disagree": 0, "too_close_to_tell": 2}, "on_each_pair's_order": {"agree": 9, "disagree": 0, "too_close_to_tell": 6}, "mean_difference": -0.00833, "mean_absolute_difference_as_percent_of_the_mean_size": 17.4, "mean_absolute_difference_in_changes_between_members_as_percent_of_their_mean_size": 33.6}}}]}